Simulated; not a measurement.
{"formula": "Cs3VCl7", "space_group": "P4/mbm", "property": "orbital make-up of the electronic states", "method": {"name": "r²SCAN+U+rVV10 (U = 1 eV on V), with Löwdin's projections of the states", "program": "our DFT code", "known_error": "In our tests on eleven compounds of Cr to Ni, VASP's U, which acts on other orbitals than our DFT code's, gave the d states 1 to 9 points more of the valence edge, in one made the lowest empty state another band's, and moved the d states' centre up by up to 0.4 eV and the anion's p down by up to 0.6 in the five where those were compared, while another choice of orbitals often changes a share by 10 to 60% of itself."}, "notes": ["Our DFT code projects the states on free atoms' orbitals, made orthogonal by Löwdin's method, and our own script averages over energy, so counts and shares are approximate.", "A shell's centre is the mean energy of the middle 80% of its filled states, over all its element's atoms, and its marks are the means around their 10% and 90% points. Its count includes its share of the bonds, so a formally empty shell has one too.", "Energies are from the valence-band top, and states are counted down to −17 eV. A shell may have gaps between its marks, so its centre is a mean and needn't be a level. Weight in a distant band can pull a mark far out, and the centre too.", "The U lowers the filled states of the shell that it acts on and raises the empty ones, so these figures depend on its size.", "The shares of the highest filled and the lowest empty state are means over any states that are degenerate with them. Those within 0.3 eV can differ, since a flatter band nearby can outweigh that state.", "The rest of the states lies in shells that aren't named, such as most elements' outer s, or in no orbital, as between the atoms. Most metals' empty p shells aren't projected on, so their neighbours' counts and shares take in part of that weight.", "The empty d shell of Cs isn't projected on, so the other atoms' shares take in part of that weight.", "These states are calculated without spin–orbit coupling, which would split Cs 5p.", "The remaining notes are on the crystal's structure and ground state.", "In our tests on five chlorides and bromides, the gap in r²SCAN with a U was up to 1.5 eV too narrow.", "r²SCAN+U+rVV10 can choose the wrong magnetic order, or give one to a crystal that really has none.", "A U can give moments to a compound with one d electron that really has none, as it does the metal SrVO₃, and VO₂, whose ions really pair."], "caution": "The crystal's structure or ground state is in some doubt; see the notes after the results.", "values": {"filled_shells": {"Cs 5p": {"electrons_per_atom": 6.0, "centre_eV": -6.26, "lower_mark_eV": -6.4, "upper_mark_eV": -5.8}, "V 3d": {"electrons_per_atom": 3.3, "centre_eV": -2.74, "lower_mark_eV": null, "upper_mark_eV": -0.2}, "Cl 3p": {"electrons_per_atom": 5.5, "centre_eV": -1.68, "lower_mark_eV": -3.4, "upper_mark_eV": -0.2}}, "shares_within_0.3_eV_of_the_valence_band_top_percent": {"Cl 3p": 89, "V 3d": 8, "the rest": 3}, "shares_within_0.3_eV_of_the_conduction_band_bottom_percent": {"V 3d": 76, "Cl 3p": 22, "the rest": 2}, "shares_of_the_highest_filled_state_percent": {"Cl 3p": 87, "V 3d": 11, "the rest": 2}, "shares_of_the_lowest_empty_state_percent": {"V 3d": 77, "Cl 3p": 21, "the rest": 2}, "other_spins_edge_below_the_valence_band_top_eV": 0.02, "other_spins_edge_above_the_conduction_band_bottom_eV": 0.85, "top_and_bottom_have_opposite_spins": false}, "structure": {"cell": {"a": 9.83, "c": 7.112}, "sites": [["Cs", "2a", 0, 0, 0], ["Cs", "4h", 0.1789, 0.6789, 0.5], ["V", "2d", 0, 0.5, 0], ["Cl", "2b", 0, 0, 0.5], ["Cl", "4g", 0.1671, 0.6671, 0], ["Cl", "8k", 0.3829, 0.8829, 0.2299]], "relaxed_in": "r²SCAN+U+rVV10 (U = 1 eV on V)", "starting_structure": "a calculated one from the Alexandria database"}, "ground_state": {"method": "r²SCAN+U+rVV10", "program": "our DFT code", "energy_above_hull_meV_per_atom": 31, "magnetic_order": "ferromagnetic", "kind_of_order_is_decided_in_this_method": false}, "notes_on_the_results": {"notes": ["Part of V 3d lies far down, among the s bands, which pull its lower mark down to −5.9 eV, so that isn't given as a value.", "The highest energy at which Cs 5p holds most of the states is −6.04 eV, and the next band begins 1.95 eV above that.", "The remaining notes are on the crystal's structure and ground state.", "The magnetic order is undecided, since the lowest states are too close to rank with confidence.", "The electrons with a U may settle in several states, and this is the lowest that a search found in this cell."]}, "run_times": {"this_property": ["Our DFT code, r²SCAN+U+rVV10 single point with density of states (22 atoms, 36 k-points, 288-point k-mesh for the density of states, spin-polarised): 71 s on 16 vCPUs (AMD EPYC)."]}}